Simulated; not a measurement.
{"formula": "Ca6N3HI2", "space_group": "P-3m1", "property": "refractive index and optical absorption", "method": {"name": "r²SCAN by independent particles, moved to HSE06's gap, without excitons, local fields, phonons or spin–orbit coupling", "program": "dft", "known_error": "In our tests on 54 crystals with direct gaps over 1.2 eV, it missed the refractive index measured below the gap by 3% on average, while Abbe numbers were about a quarter too high, and absorption near the edge was often only half the measured."}, "notes": ["If p, d or f levels of I form a band edge, spin–orbit coupling mixes them, which can brighten a weak or forbidden transition, though not one that parity forbids.", "The onsets share the error of HSE06's gap. In our tests on 150 semiconductors to which it gave 1 to 4 eV, HSE06 missed the measured gap by 0.3 eV on average, and was up to about 1 eV too narrow in ionic ones.", "The remaining notes are on the crystal's structure and ground state.", "The gap in r²SCAN is typically 20 to 30% too narrow, by our tests.", "With spin–orbit coupling a gap in r²SCAN is usually too narrow, so it needn't be nearer the real one than the gap without."], "values": {"refractive_index_at_long_wavelengths": 2.22, "electronic_permittivity": 4.91, "refractive_index_at_589_nm": 2.34, "refractive_index_at_589_nm_by_polarisation": {"across c": 2.31, "along c": 2.39}, "birefringence_at_long_wavelengths": 0.064, "birefringence_at_589_nm": 0.086, "abbe_number": 13, "onset_of_direct_absorption_at_1_per_μm_eV": 3.39, "onset_above_band_gap_eV": 0.26, "onset_of_direct_absorption_at_10_per_μm_eV": 3.66, "direct_absorption_at_589_nm_per_μm": 0, "efficiency_of_an_ideal_solar_cell_0.5_μm_thick_by_direct_absorption_percent": 1.7}, "structure": {"cell": {"a": 3.737, "c": 20.302}, "sites": [["Ca", "2c", 0, 0, 0.3014], ["Ca", "2d", "1/3", "2/3", 0.0593], ["Ca", "2d", "1/3", "2/3", 0.5801], ["N", "1a", 0, 0, 0], ["N", "2d", "1/3", "2/3", 0.3607], ["H", "1b", 0, 0, 0.5], ["I", "2d", "1/3", "2/3", 0.8196]], "relaxed_in": "r²SCAN", "starting_structure": "a calculated one, made by putting other elements into a structure from the Materials Project or the Crystallography Open Database and relaxing it with the learned potential PET-OMat"}, "ground_state": {"method": "r²SCAN", "program": "dft", "energy_above_hull_meV_per_atom": 18, "magnetic_order": "none"}, "notes_on_the_results": {"notes": ["Every transition is moved up by 0.62 eV, which makes the least direct gap 3.33 eV, as in HSE06. The band gap in HSE06 is 3.13 eV, and without phonons nothing is absorbed between the two.", "The transition across r²SCAN's least direct gap, at L, is weak: its Kane energy 2|p|²/m is 0.06 eV, as a mean over polarisations (0.09 across c and 0.00 along c). That is summed over the 3 transitions within about 0.03 eV of the lowest. The first transition at that point whose mean Kane energy is 1 eV or more lies 0.95 eV higher.", "The polarisations' onsets lie close together: their spread, from where one reaches 1 per μm to where all do, is 0.02 eV.", "Up to 10 eV, the mean ε₂, smoothed by 0.1 eV, has peaks of 6.1 at 4.4 eV, 4.7 at 6.2 eV and 6.8 at 8.3 eV.", "Sunlight (AM1.5G) offers 1.2 mA/cm² above the band gap of 3.13 eV, of which a film 500 nm thick on a mirror, with no reflection at its front, absorbs 0.6 by direct transitions. With only the radiative loss of a perfect absorber with that gap, a film's efficiency would be 1.7%.", "Spin–orbit coupling, which is left out, narrows the band gap by 0.26 eV, but hardly changes the least direct one."]}, "run_times": {"this_property": ["HSE06 single point with band energies (12 atoms, 36 k-points, bands at 4 k-points): 23 s on 16 vCPUs (Intel Xeon).", "r²SCAN single point with independent-particle optics (12 atoms, 144 k-points, 133 bands, k·p interpolation between the k-points): 67 s on 4 vCPUs (Intel Xeon).", "r²SCAN single point with independent-particle optics (12 atoms, 144 k-points, 1 k-point for the optics, 53 empty bands): 30 s on 4 vCPUs (Intel Xeon).", "Together these used 13 vCPU-minutes."]}}